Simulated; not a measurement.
{"subject": "A step of wet etching: the Si–O bond of Si(OSiH₃)(OH)F–OSiH₃, attacked in water by water, with 3 further water molecules", "context": "The cluster is a free molecule that stands for one site of SiO₂, with no lattice to hold it. The etchant is met in rinses and every aqueous bath. Clusters and etchants are crossed systematically, so this needn't be a workable etch, and one step's rate isn't a film's etch rate.", "cluster_smiles": "O[Si:1](F)(O[SiH3])[O:2][SiH3]", "etchant_smiles": "[OH2:3]", "numbered_atoms": "1 is the centre, 2 leaves it, and 3 or an atom like it attacks. Protons on N, O, S and halogens are free to move, so the names are of the starting forms.", "total_charge": 0, "method": {"search": "A learned potential (OrbMol-v2), with a correction for the solvent that we fitted to DFT, searched at random for the complexes, intermediates and saddles, with protons passing directly or by way of the other molecules. It kept only paths on which the named etchant breaks the named bond, though a water may bind the centre too, and which leave the cluster's other bonds whole. So an attack by another of the molecules, on another bond or on a capping group may be faster. Most of that search ran on a quicker network that we taught to copy the potential, which then refined the lowest. All structures are closed shells, so no path by way of radicals, or of the solid's own electrons and holes, was searched.", "structures_and_vibrations": "B3LYP-D4 in PySCF, in a C-PCM continuum of water with SMD's radii (but at least 2 Å for metals), then converged the lowest candidates, followed each saddle downhill to both its ends by relaxations in short steps, and gave the vibrations, by differences of its forces. Its basis is def2-SVP on H to F, and def2-TZVP on heavier atoms without the main groups' f functions, with diffuse functions on N, chalcogens and halogens. Every structure, vibration and energy here is from DFT or beyond. ", "energies": "Final energies are single points by PySCF, in the def2-TZVPD basis with density fitting, in SMD's continuum of water at 25 °C, with SMD18's radii for Br and I and at least 2 Å for each metal. Elements past Kr have def2's scalar-relativistic core potentials, and there is no other relativity, no spin–orbit coupling and no counterpoise correction. The second continuum is C-PCM, with 1.2 times the van der Waals radii (1.32 Å for H, and at least 2.4 Å for metals) and no surface tensions. The values in a vacuum are on the same structures. There most ions with two or more negative charges don't bind their last electrons, which only the basis holds in. CCSD(T) is a composite estimate of its basis limit in a vacuum, with ωB97M-V's solvation energy added: Hartree–Fock in quadruple zeta, MP2's correlation extrapolated from triple and quadruple zeta (both by PySCF), and Psi4's DLPNO-CCSD(T) less its local MP2 in triple zeta, with its normal cut-offs, but for a tight one on pairs and looser ones on triples. The bases are jun-cc-pV(n+d)Z for H, B to F and Al to Cl, cc-pwCVnZ for the d block, and aug-cc-pwCVnZ less its highest diffuse shell for the heavier p block, with core potentials from Cu on. The d block's outer cores and the heavier p block's d shells are correlated, and other cores are frozen. On 14 small reactions of ours, the local approximation was 0.014 eV (0.6% of their mean size) from canonical CCSD(T) on average, and at most 0.04 eV (3%), and bound every complex a little too weakly.", "charges_and_bond_orders": "Charges, Wiberg's bond orders (both in intrinsic atomic orbitals) and frontier levels are ωB97M-V's in SMD. Atoms are numbered by their lines in that point's own structure, and angles are in degrees.", "free_energies": "A free energy adds to each method's energy the zero-point and thermal terms of a rigid rotor and harmonic oscillator, with Grimme's free-rotor entropy for soft modes, at 1 mol/L. Each state is the lowest arrangement that was found for it, with no symmetry number or entropy of conformers, so values are for one bond. Changes of conformer and of hydrogen bonds, the moves of protons away from an intermediate's centre or within the reactants' and products' complexes, and a metal's uptake of water are all taken to be fast.", "barriers_and_rates": "The barrier is the largest rise in free energy along the path, from the separate reactants, their complex, or any intermediate that is reached before that rise's top. B3LYP-D4, with estimated thermal terms, judges which minima off the path are so reached. But where such a minimum seemed deep enough to raise the barrier, and its way in lay within about 30 kJ/mol of that top, ωB97M-V at 25 °C settles it for all methods. Every method's barrier is along the path that is lowest by ωB97M-V, which needn't be its own lowest. Rates are Eyring's, with no tunnelling or recrossing. The continuum is that of pure water at 25 °C at every temperature, which is a rough stand-in for a hot or concentrated bath, and its own entropy is counted in the energy. Bringing molecules together costs a gas's entropy here, so a barrier from the separate reactants probably grows too fast with temperature, by roughly 15 kJ/mol in 100 K, and these rates give no reliable activation energy."}, "known_errors": "These calculations missed their check against measurements, in every method. On 31 measured rates of molecules in water, ωB97M-V's barriers are 13 kJ/mol (17%) off on average, which is over a hundredfold in rate. It orders 49 of 53 clearly different pairs of molecules' rates rightly, but its differences are about as far off as the measured ones are large. Against 19 etch rates of Si, Ge and their compounds, each taken as one site's barrier, it's 27 kJ/mol (30%) off, and orders only 16 of 21 clear pairs rightly, so it doesn't predict selectivities. Its 22 activation energies are 30 kJ/mol (51%) too low on average. No molecule tested an oxidation, fluoride's attack on Si, or any bond of Si or Ge but Si–O, and nothing tested HfO₂, ZrO₂, a low-k film or any III–V compound but AlN. For Si–O bonds, ωB97M-V's barriers are 13 kJ/mol (19%) too high on average for four methylsiloxanes with H₃O⁺ and OH⁻, but 30 (30%) too low against six etch rates of silica. In our own tests, three new searches in place of the one, with an earlier and less thorough way of following them up, moved 102 barriers by 4 kJ/mol (6%) on average, 13 of them by over 10, and by at most 26. Converging and vibrating the structures again in a triple-zeta basis on every atom moved 21 smaller cases' barriers by 1.2 kJ/mol (1.4%) on average, and by at most 4. The forces leave out the grid's response. Adding it, on a finer grid, moved 34 structures' free energies by 0.3 kJ/mol on average (0.4% of a typical barrier), and by at most 3.", "separate_reactants": {"about": "The zero of every level is the cluster alone at 1 mol/L, and the etchant together with its waters at 13.8 mol/L, which is pure water's 55.3 shared among such clusters, each in the continuum.", "cluster": {"centre": "Si2", "centre's_charge": 2.02, "centre's_neighbours": [{"atoms": "Si2–O6", "group": "O(Si), which leaves", "length_ang": 1.603, "bond_order": 0.75, "charge": -1.02, "hydrogen_bonds_accepted": 0}, {"atoms": "Si2–O1", "group": "OH", "length_ang": 1.622, "bond_order": 0.77, "charge": -0.91, "hydrogen_bonds_accepted": 0, "angle_from_the_leaving_atom": 109}, {"atoms": "Si2–F3", "group": "F", "length_ang": 1.608, "bond_order": 0.62, "charge": -0.58, "hydrogen_bonds_accepted": 0, "angle_from_the_leaving_atom": 107}, {"atoms": "Si2–O4", "group": "O(Si)", "length_ang": 1.606, "bond_order": 0.75, "charge": -1.02, "hydrogen_bonds_accepted": 0, "angle_from_the_leaving_atom": 113}], "highest_filled_eV": -11.228, "lowest_empty_eV": 0.647}, "etchant_with_its_waters": {"molecules": "4 H₂O", "highest_filled_eV": -11.552}}, "mechanism": "associative: the centre takes a new group, and the bond breaks afterwards", "lowest_path_found": [{"point": "the reactants' complex", "molecules": "Si₃H₇O₃F + 4 H₂O", "free_energy_at_25_C_kJ_per_mol": {"ωB97M-V": 11.5, "PBE0-D3(BJ)": 5.8, "r²SCAN-D4": 6.2, "LC-ωPBE-D3(BJ)": 9.2, "ωB97M-V in C-PCM": 16.7}, "energy_without_thermal_terms_by_ωB97M-V_kJ_per_mol": -37.7, "centre": "Si2", "centre's_charge": 2.01, "centre's_neighbours": [{"atoms": "Si2–O6", "group": "O(Si), which leaves", "length_ang": 1.609, "bond_order": 0.74, "charge": -1.02, "hydrogen_bonds_accepted": 0}, {"atoms": "Si2–O1", "group": "OH", "length_ang": 1.615, "bond_order": 0.79, "charge": -0.92, "hydrogen_bonds_accepted": 1, "angle_from_the_leaving_atom": 112}, {"atoms": "Si2–F3", "group": "F", "length_ang": 1.61, "bond_order": 0.62, "charge": -0.58, "hydrogen_bonds_accepted": 0, "angle_from_the_leaving_atom": 107}, {"atoms": "Si2–O4", "group": "O(Si)", "length_ang": 1.606, "bond_order": 0.75, "charge": -1.02, "hydrogen_bonds_accepted": 0, "angle_from_the_leaving_atom": 113}]}, {"point": "saddle 1", "what": "Between the two ends of its descents, Si2–O10 forms.", "unstable_mode_per_cm": "105i", "that_mode_mostly_changes": ["Si2–O10"], "free_energy_at_25_C_kJ_per_mol": {"ωB97M-V": 35.2, "PBE0-D3(BJ)": 42.5, "r²SCAN-D4": 34.9, "LC-ωPBE-D3(BJ)": 41.5, "ωB97M-V in C-PCM": 39.3}, "energy_without_thermal_terms_by_ωB97M-V_kJ_per_mol": -21.1, "centre": "Si2", "centre's_charge": 1.94, "centre's_neighbours": [{"atoms": "Si2–O6", "group": "O(Si), which leaves", "length_ang": 1.633, "bond_order": 0.71, "charge": -1.02, "hydrogen_bonds_accepted": 0}, {"atoms": "Si2–O1", "group": "OH", "length_ang": 1.63, "bond_order": 0.79, "charge": -0.92, "hydrogen_bonds_accepted": 0, "angle_from_the_leaving_atom": 119}, {"atoms": "Si2–F3", "group": "F", "length_ang": 1.661, "bond_order": 0.55, "charge": -0.62, "hydrogen_bonds_accepted": 0, "angle_from_the_leaving_atom": 96}, {"atoms": "Si2–O4", "group": "O(Si)", "length_ang": 1.637, "bond_order": 0.7, "charge": -1.02, "hydrogen_bonds_accepted": 0, "angle_from_the_leaving_atom": 117}, {"atoms": "Si2–O10", "group": "OH₂", "length_ang": 2.23, "bond_order": 0.23, "charge": -0.73, "hydrogen_bonds_accepted": 0, "angle_from_the_leaving_atom": 83}]}, {"point": "intermediate 1", "what": "an adduct", "molecules": "Si₃H₉O₄F + 3 H₂O", "free_energy_at_25_C_kJ_per_mol": {"ωB97M-V": 30.3, "PBE0-D3(BJ)": 33.4, "r²SCAN-D4": 26.2, "LC-ωPBE-D3(BJ)": 31.4, "ωB97M-V in C-PCM": 33.9}, "energy_without_thermal_terms_by_ωB97M-V_kJ_per_mol": -25.1, "centre": "Si2", "centre's_charge": 1.92, "centre's_neighbours": [{"atoms": "Si2–O6", "group": "O(Si), which leaves", "length_ang": 1.651, "bond_order": 0.69, "charge": -1.02, "hydrogen_bonds_accepted": 0}, {"atoms": "Si2–O1", "group": "OH", "length_ang": 1.674, "bond_order": 0.69, "charge": -0.88, "hydrogen_bonds_accepted": 1, "angle_from_the_leaving_atom": 119}, {"atoms": "Si2–F3", "group": "F", "length_ang": 1.72, "bond_order": 0.49, "charge": -0.63, "hydrogen_bonds_accepted": 0, "angle_from_the_leaving_atom": 93}, {"atoms": "Si2–O4", "group": "O(Si)", "length_ang": 1.652, "bond_order": 0.69, "charge": -1.02, "hydrogen_bonds_accepted": 0, "angle_from_the_leaving_atom": 121}, {"atoms": "Si2–O11", "group": "OH₂", "length_ang": 1.863, "bond_order": 0.42, "charge": -0.71, "hydrogen_bonds_accepted": 0, "angle_from_the_leaving_atom": 87}], "imaginary_modes_counted_as_real_per_cm": ["73i"]}, {"point": "saddle 2", "what": "Between the two ends of its descents, H19 moves from O8 to O11, H23 moves from O10 to O6 and H26 moves from O11 to O10.", "unstable_mode_per_cm": "606i", "that_mode_mostly_changes": ["O11–H26", "O10–H26"], "free_energy_at_25_C_kJ_per_mol": {"ωB97M-V": 58.2, "PBE0-D3(BJ)": 55.7, "r²SCAN-D4": 44.3, "LC-ωPBE-D3(BJ)": 55.4, "ωB97M-V in C-PCM": 69.3}, "energy_without_thermal_terms_by_ωB97M-V_kJ_per_mol": 7.7, "centre": "Si2", "centre's_charge": 1.9, "centre's_neighbours": [{"atoms": "Si2–O6", "group": "O(Si), which leaves", "length_ang": 1.77, "bond_order": 0.51, "charge": -1.0, "hydrogen_bonds_accepted": 1}, {"atoms": "Si2–O1", "group": "OH", "length_ang": 1.676, "bond_order": 0.71, "charge": -0.92, "hydrogen_bonds_accepted": 0, "angle_from_the_leaving_atom": 89}, {"atoms": "Si2–F3", "group": "F", "length_ang": 1.749, "bond_order": 0.47, "charge": -0.65, "hydrogen_bonds_accepted": 0, "angle_from_the_leaving_atom": 179}, {"atoms": "Si2–O4", "group": "O(Si)", "length_ang": 1.674, "bond_order": 0.65, "charge": -1.01, "hydrogen_bonds_accepted": 0, "angle_from_the_leaving_atom": 90}, {"atoms": "Si2–O8", "group": "OH", "length_ang": 1.686, "bond_order": 0.67, "charge": -0.87, "hydrogen_bonds_accepted": 1, "angle_from_the_leaving_atom": 91}], "other_changing_bonds": [{"atoms": "O6–H23", "length_ang": 1.559, "bond_order": 0.16}, {"atoms": "O8–H19", "length_ang": 1.563, "bond_order": 0.17}, {"atoms": "O10–H23", "length_ang": 1.023, "bond_order": 0.67}, {"atoms": "O10–H26", "length_ang": 1.214, "bond_order": 0.41}, {"atoms": "O11–H19", "length_ang": 1.023, "bond_order": 0.67}, {"atoms": "O11–H26", "length_ang": 1.206, "bond_order": 0.42}], "other_imaginary_modes_counted_as_real_per_cm": ["19i"]}, {"point": "intermediate 2", "what": "an adduct", "molecules": "Si₃H₉O₄F + 3 H₂O", "free_energy_at_25_C_kJ_per_mol": {"ωB97M-V": 47.7, "PBE0-D3(BJ)": 46.0, "r²SCAN-D4": 39.0, "LC-ωPBE-D3(BJ)": 46.6, "ωB97M-V in C-PCM": 50.1}, "energy_without_thermal_terms_by_ωB97M-V_kJ_per_mol": -12.1, "note": "It's the same molecule as intermediate 4, but for its conformer and any protons away from the centre, with a like group named as the one that leaves. So no saddle need be crossed between them.", "centre": "Si2", "centre's_charge": 1.92, "centre's_neighbours": [{"atoms": "Si2–O6", "group": "OH(Si), which leaves", "length_ang": 1.851, "bond_order": 0.42, "charge": -0.87, "hydrogen_bonds_accepted": 0}, {"atoms": "Si2–O1", "group": "OH", "length_ang": 1.671, "bond_order": 0.7, "charge": -0.88, "hydrogen_bonds_accepted": 1, "angle_from_the_leaving_atom": 88}, {"atoms": "Si2–F3", "group": "F", "length_ang": 1.711, "bond_order": 0.51, "charge": -0.63, "hydrogen_bonds_accepted": 0, "angle_from_the_leaving_atom": 179}, {"atoms": "Si2–O4", "group": "O(Si)", "length_ang": 1.657, "bond_order": 0.66, "charge": -1.01, "hydrogen_bonds_accepted": 0, "angle_from_the_leaving_atom": 86}, {"atoms": "Si2–O8", "group": "OH", "length_ang": 1.672, "bond_order": 0.7, "charge": -0.88, "hydrogen_bonds_accepted": 1, "angle_from_the_leaving_atom": 88}]}, {"point": "saddle 3", "what": "Between the two ends of its descents, Si2–O6 breaks.", "unstable_mode_per_cm": "140i", "that_mode_mostly_changes": ["Si2–O6"], "free_energy_at_25_C_kJ_per_mol": {"ωB97M-V": 51.1, "PBE0-D3(BJ)": 55.7, "r²SCAN-D4": 49.3, "LC-ωPBE-D3(BJ)": 56.0, "ωB97M-V in C-PCM": 53.6}, "energy_without_thermal_terms_by_ωB97M-V_kJ_per_mol": -8.1, "centre": "Si2", "centre's_charge": 1.95, "centre's_neighbours": [{"atoms": "Si2–O6", "group": "OH(Si), which leaves", "length_ang": 2.278, "bond_order": 0.2, "charge": -0.86, "hydrogen_bonds_accepted": 0}, {"atoms": "Si2–O1", "group": "OH", "length_ang": 1.655, "bond_order": 0.71, "charge": -0.88, "hydrogen_bonds_accepted": 1, "angle_from_the_leaving_atom": 81}, {"atoms": "Si2–F3", "group": "F", "length_ang": 1.653, "bond_order": 0.56, "charge": -0.61, "hydrogen_bonds_accepted": 0, "angle_from_the_leaving_atom": 177}, {"atoms": "Si2–O4", "group": "O(Si)", "length_ang": 1.634, "bond_order": 0.69, "charge": -1.01, "hydrogen_bonds_accepted": 0, "angle_from_the_leaving_atom": 79}, {"atoms": "Si2–O10", "group": "OH", "length_ang": 1.619, "bond_order": 0.81, "charge": -0.92, "hydrogen_bonds_accepted": 0, "angle_from_the_leaving_atom": 86}]}, {"point": "the products' complex", "molecules": "Si₂H₅O₃F + SiH₄O + 3 H₂O", "free_energy_at_25_C_kJ_per_mol": {"ωB97M-V": 20.7, "PBE0-D3(BJ)": 15.0, "r²SCAN-D4": 13.0, "LC-ωPBE-D3(BJ)": 20.9, "ωB97M-V in C-PCM": 25.3}, "energy_without_thermal_terms_by_ωB97M-V_kJ_per_mol": -34.0, "centre": "Si2", "centre's_charge": 2.0, "centre's_neighbours": [{"atoms": "Si2–O6", "group": "OH(Si), which leaves", "length_ang": 3.497, "bond_order": 0, "charge": -0.9, "hydrogen_bonds_accepted": 1}, {"atoms": "Si2–O1", "group": "OH", "length_ang": 1.622, "bond_order": 0.77, "charge": -0.92, "hydrogen_bonds_accepted": 1}, {"atoms": "Si2–F3", "group": "F", "length_ang": 1.609, "bond_order": 0.62, "charge": -0.59, "hydrogen_bonds_accepted": 0}, {"atoms": "Si2–O4", "group": "O(Si)", "length_ang": 1.61, "bond_order": 0.74, "charge": -1.02, "hydrogen_bonds_accepted": 0}, {"atoms": "Si2–O10", "group": "OH", "length_ang": 1.619, "bond_order": 0.79, "charge": -0.93, "hydrogen_bonds_accepted": 0}], "imaginary_modes_counted_as_real_per_cm": ["13i"]}], "barrier": {"at_25_C_kJ_per_mol": {"ωB97M-V": 58.2, "PBE0-D3(BJ)": 55.7, "r²SCAN-D4": 49.3, "LC-ωPBE-D3(BJ)": 56.0, "ωB97M-V in C-PCM": 69.3}, "range_over_the_methods_kJ_per_mol": 20.0, "that_range_as_percent_of_ωB97M-V's_barrier": 34, "by_ωB97M-V_it_runs": "from the separate reactants to saddle 2", "its_parts_by_ωB97M-V_kJ_per_mol": {"energy_in_a_vacuum": 44.9, "the_continuum": -37.2, "zero_point_energy": 1.7, "thermal_enthalpy": -4.0, "minus_T_times_entropy": 52.9}, "the_same_rise_by_the_structures'_B3LYP-D4_kJ_per_mol": 62.2}, "rates": [{"celsius": 25, "barrier_by_ωB97M-V_kJ_per_mol": 58.2, "log10_of_the_rate_per_second_in_pure_water": {"ωB97M-V": 2.6, "PBE0-D3(BJ)": 3.0, "r²SCAN-D4": 4.2, "LC-ωPBE-D3(BJ)": 3.0, "ωB97M-V in C-PCM": 0.6}}, {"celsius": 80, "barrier_by_ωB97M-V_kJ_per_mol": 68.2, "log10_of_the_rate_per_second_in_pure_water": {"ωB97M-V": 2.8, "PBE0-D3(BJ)": 3.1, "r²SCAN-D4": 4.1, "LC-ωPBE-D3(BJ)": 3.1, "ωB97M-V in C-PCM": 1.1}}, {"celsius": 160, "barrier_by_ωB97M-V_kJ_per_mol": 82.9, "log10_of_the_rate_per_second_in_pure_water": {"ωB97M-V": 3.0, "PBE0-D3(BJ)": 3.3, "r²SCAN-D4": 4.1, "LC-ωPBE-D3(BJ)": 3.3, "ωB97M-V in C-PCM": 1.6}}], "another_path": {"mechanism": "associative: the centre takes a new group, and the bond breaks afterwards", "points": ["the reactants' complex", "saddle 1", "intermediate 1", {"point": "saddle 4", "what": "Between the two ends of its descents, H19 moves from O1 to O8 and H22 moves from O8 to O9.", "unstable_mode_per_cm": "581i", "that_mode_mostly_changes": ["O9–H22", "O8–H22"], "free_energy_at_25_C_kJ_per_mol": {"ωB97M-V": 64.5, "PBE0-D3(BJ)": 61.1, "r²SCAN-D4": 49.2, "LC-ωPBE-D3(BJ)": 62.9, "ωB97M-V in C-PCM": 73.9}, "energy_without_thermal_terms_by_ωB97M-V_kJ_per_mol": 4.0, "centre": "Si2", "centre's_charge": 1.9, "centre's_neighbours": [{"atoms": "Si2–O6", "group": "O(Si), which leaves", "length_ang": 1.685, "bond_order": 0.64, "charge": -1.01, "hydrogen_bonds_accepted": 1}, {"atoms": "Si2–O1", "group": "OH", "length_ang": 1.754, "bond_order": 0.55, "charge": -0.87, "hydrogen_bonds_accepted": 1, "angle_from_the_leaving_atom": 93}, {"atoms": "Si2–F3", "group": "F", "length_ang": 1.763, "bond_order": 0.45, "charge": -0.64, "hydrogen_bonds_accepted": 0, "angle_from_the_leaving_atom": 89}, {"atoms": "Si2–O4", "group": "O(Si)", "length_ang": 1.668, "bond_order": 0.68, "charge": -1.02, "hydrogen_bonds_accepted": 0, "angle_from_the_leaving_atom": 117}, {"atoms": "Si2–O11", "group": "OH", "length_ang": 1.688, "bond_order": 0.68, "charge": -0.87, "hydrogen_bonds_accepted": 1, "angle_from_the_leaving_atom": 119}], "other_changing_bonds": [{"atoms": "O1–H19", "length_ang": 1.493, "bond_order": 0.2}, {"atoms": "O8–H19", "length_ang": 1.038, "bond_order": 0.63}, {"atoms": "O8–H22", "length_ang": 1.183, "bond_order": 0.45}, {"atoms": "O9–H22", "length_ang": 1.241, "bond_order": 0.39}]}, {"point": "intermediate 3", "what": "an adduct", "molecules": "Si₃H₈O₄F⁻ + H₃O⁺ + 2 H₂O", "free_energy_at_25_C_kJ_per_mol": {"ωB97M-V": 53.7, "PBE0-D3(BJ)": 50.2, "r²SCAN-D4": 41.7, "LC-ωPBE-D3(BJ)": 52.5, "ωB97M-V in C-PCM": 60.4}, "energy_without_thermal_terms_by_ωB97M-V_kJ_per_mol": -15.4, "centre": "Si2", "centre's_charge": 1.91, "centre's_neighbours": [{"atoms": "Si2–O6", "group": "O(Si), which leaves", "length_ang": 1.768, "bond_order": 0.51, "charge": -0.98, "hydrogen_bonds_accepted": 1}, {"atoms": "Si2–O1", "group": "OH", "length_ang": 1.685, "bond_order": 0.68, "charge": -0.87, "hydrogen_bonds_accepted": 1, "angle_from_the_leaving_atom": 90}, {"atoms": "Si2–F3", "group": "F", "length_ang": 1.746, "bond_order": 0.48, "charge": -0.65, "hydrogen_bonds_accepted": 0, "angle_from_the_leaving_atom": 180}, {"atoms": "Si2–O4", "group": "O(Si)", "length_ang": 1.668, "bond_order": 0.66, "charge": -1.01, "hydrogen_bonds_accepted": 0, "angle_from_the_leaving_atom": 90}, {"atoms": "Si2–O10", "group": "OH", "length_ang": 1.686, "bond_order": 0.68, "charge": -0.87, "hydrogen_bonds_accepted": 1, "angle_from_the_leaving_atom": 90}]}, {"point": "saddle 5", "what": "Between the two ends of its descents, H23 moves from O9 to O4.", "unstable_mode_per_cm": "433i", "that_mode_mostly_changes": ["O4–H23", "O9–H23"], "free_energy_at_25_C_kJ_per_mol": {"ωB97M-V": 52.5, "PBE0-D3(BJ)": 50.2, "r²SCAN-D4": 41.6, "LC-ωPBE-D3(BJ)": 49.3, "ωB97M-V in C-PCM": 57.8}, "energy_without_thermal_terms_by_ωB97M-V_kJ_per_mol": -3.5, "note": "By ωB97M-V, with the thermal terms, it lies under a neighbouring minimum, and so is no barrier from that side.", "centre": "Si2", "centre's_charge": 1.91, "centre's_neighbours": [{"atoms": "Si2–O6", "group": "O(Si), which leaves", "length_ang": 1.664, "bond_order": 0.65, "charge": -1.01, "hydrogen_bonds_accepted": 0}, {"atoms": "Si2–O1", "group": "OH", "length_ang": 1.679, "bond_order": 0.68, "charge": -0.88, "hydrogen_bonds_accepted": 1, "angle_from_the_leaving_atom": 119}, {"atoms": "Si2–F3", "group": "F", "length_ang": 1.725, "bond_order": 0.49, "charge": -0.64, "hydrogen_bonds_accepted": 0, "angle_from_the_leaving_atom": 92}, {"atoms": "Si2–O4", "group": "O(Si)", "length_ang": 1.814, "bond_order": 0.45, "charge": -0.92, "hydrogen_bonds_accepted": 1, "angle_from_the_leaving_atom": 88}, {"atoms": "Si2–O10", "group": "OH", "length_ang": 1.667, "bond_order": 0.72, "charge": -0.92, "hydrogen_bonds_accepted": 0, "angle_from_the_leaving_atom": 120}], "other_changing_bonds": [{"atoms": "O4–H23", "length_ang": 1.242, "bond_order": 0.38}, {"atoms": "O9–H23", "length_ang": 1.172, "bond_order": 0.45}]}, {"point": "intermediate 4", "what": "an adduct", "molecules": "Si₃H₉O₄F + 3 H₂O", "free_energy_at_25_C_kJ_per_mol": {"ωB97M-V": 50.7, "PBE0-D3(BJ)": 52.2, "r²SCAN-D4": 46.4, "LC-ωPBE-D3(BJ)": 49.9, "ωB97M-V in C-PCM": 52.1}, "energy_without_thermal_terms_by_ωB97M-V_kJ_per_mol": -9.5, "note": "It's the same molecule as intermediate 2, but for its conformer and any protons away from the centre, with a like group named as the one that leaves. So no saddle need be crossed between them.", "centre": "Si2", "centre's_charge": 1.93, "centre's_neighbours": [{"atoms": "Si2–O6", "group": "O(Si), which leaves", "length_ang": 1.655, "bond_order": 0.66, "charge": -1.01, "hydrogen_bonds_accepted": 0}, {"atoms": "Si2–O1", "group": "OH", "length_ang": 1.67, "bond_order": 0.69, "charge": -0.88, "hydrogen_bonds_accepted": 1, "angle_from_the_leaving_atom": 119}, {"atoms": "Si2–F3", "group": "F", "length_ang": 1.702, "bond_order": 0.52, "charge": -0.63, "hydrogen_bonds_accepted": 0, "angle_from_the_leaving_atom": 94}, {"atoms": "Si2–O4", "group": "OH(Si)", "length_ang": 1.879, "bond_order": 0.39, "charge": -0.85, "hydrogen_bonds_accepted": 0, "angle_from_the_leaving_atom": 85}, {"atoms": "Si2–O10", "group": "OH", "length_ang": 1.659, "bond_order": 0.73, "charge": -0.91, "hydrogen_bonds_accepted": 0, "angle_from_the_leaving_atom": 120}]}, "intermediate 2", "saddle 3", "the products' complex"], "barrier_at_25_C_kJ_per_mol": {"ωB97M-V": 64.5, "PBE0-D3(BJ)": 61.1, "r²SCAN-D4": 49.3, "LC-ωPBE-D3(BJ)": 62.9, "ωB97M-V in C-PCM": 73.9}}, "net_reaction": {"about": "That bond's reaction with the neutral reagent, between separate molecules in the continuum with no explicit water, each at 1 mol/L but for water, which is pure. Against eight measured equilibria, ωB97M-V's net reactions are 28 kJ/mol (109%) too favourable for the four in which HF replaces a borate's OH, and 6 (47%) off on average for the rest.", "smiles": "O + O[Si](F)(O[SiH3])O[SiH3] >> O[SiH3] + O[Si](O)(F)O[SiH3]", "free_energy_at_25_C_kJ_per_mol": {"ωB97M-V": 4.1, "PBE0-D3(BJ)": 5.2, "r²SCAN-D4": 3.2, "LC-ωPBE-D3(BJ)": 7.0, "CCSD(T)": 6.6, "ωB97M-V in C-PCM": 4.3}, "energy_without_thermal_terms_by_ωB97M-V_kJ_per_mol": 18.5}, "other_saddles_or_held_points": {"about": "These are the structures' own B3LYP-D4 energies, with no thermal terms, above the reactants' complex. None is on the paths above.", "list": [{"between": ["intermediate 3", "intermediate 2"], "is_a_saddle": true, "energy_kJ_per_mol": 43.6, "changing_bonds_ang": ["O–H 1.25", "O–H 1.17"]}, {"between": ["the reactants' complex", "intermediate 3"], "is_a_saddle": true, "energy_kJ_per_mol": 62.2, "changing_bonds_ang": ["O–H 1.54", "O–H 1.16", "O–H 1.02", "O–H 1.27"]}, {"between": ["the products' complex", "intermediate 3"], "is_a_saddle": true, "energy_kJ_per_mol": 63.0, "changing_bonds_ang": ["O–H 1.62", "O–H 1.29", "O–H 1.15"]}]}, "starts_in_the_search": 10351, "series": ["Si(OSiH₃)–OSiH₃, with OH or F on the centre, in which what changes is the number of F groups on the centre", "Si(OSiH₃)(OH)F–OSiH₃ with each etchant"], "structures_ang": {"the separate cluster": ["O -0.036 1.935 1.683", "Si -0.696 0.693 0.876", "F -2.232 0.541 1.327", "O 0.033 -0.699 1.204", "Si 0.593 -2.206 0.819", "O -0.705 1.048 -0.687", "Si 0.006 1.162 -2.175", "H 0.151 1.854 2.631", "H -0.295 -3.216 1.436", "H 1.966 -2.336 1.355", "H 0.599 -2.362 -0.654", "H 0.377 2.574 -2.418", "H -0.974 0.709 -3.186", "H 1.213 0.304 -2.208"], "the reactants' complex": ["O 1.033 -1.685 0.079", "Si -0.579 -1.770 0.082", "F -1.015 -3.299 -0.175", "O -1.162 -1.384 1.527", "Si -1.501 -0.414 2.816", "O -1.230 -0.902 -1.107", "Si -2.239 0.274 -1.674", "O 2.114 0.288 1.718", "O 2.172 -0.916 -2.119", "O 1.401 1.670 -2.138", "O 0.604 2.174 0.425", "H 1.512 -1.426 -0.778", "H -0.405 -0.523 3.805", "H -2.775 -0.873 3.413", "H -1.629 0.989 2.356", "H -1.578 0.934 -2.822", "H -3.511 -0.348 -2.110", "H -2.498 1.260 -0.599", "H 1.096 1.514 0.972", "H 1.968 0.104 2.659", "H 3.141 -0.930 -2.081", "H 1.921 0.047 -2.167", "H 1.790 -0.510 1.243", "H 0.656 1.813 -2.742", "H 1.046 1.867 -1.234", "H -0.331 2.048 0.649"], "saddle 1": ["O 1.227 -0.477 1.394", "Si 0.938 0.933 0.629", "F 1.736 1.880 1.736", "O -0.539 1.625 0.757", "Si -1.289 2.812 1.619", "O 1.852 1.347 -0.659", "Si 1.791 1.534 -2.293", "O -0.193 -2.803 0.990", "O -2.435 -1.339 0.285", "O -0.166 -0.258 -0.898", "O 1.002 -2.667 -1.491", "H 0.731 -1.301 1.182", "H -2.707 2.836 1.192", "H -0.665 4.129 1.342", "H -1.214 2.528 3.073", "H 0.539 2.210 -2.705", "H 1.906 0.227 -2.982", "H 2.949 2.380 -2.671", "H -0.268 -3.415 1.738", "H -1.093 -2.435 0.839", "H -3.149 -1.709 -0.258", "H -2.879 -0.800 0.959", "H 0.294 -1.081 -1.199", "H -1.033 -0.563 -0.548", "H 1.969 -2.641 -1.431", "H 0.697 -2.952 -0.601"], "intermediate 1": ["O 0.724 0.589 1.182", "Si 0.529 0.142 -0.419", "F 1.762 1.224 -0.933", "O 1.342 -1.178 -0.989", "Si 2.769 -1.434 -1.772", "O -0.624 0.891 -1.333", "Si -0.684 2.214 -2.313", "O -2.996 0.090 1.016", "O -0.061 -2.881 1.859", "O -1.404 1.471 2.719", "O -0.809 -1.034 0.128", "H 1.444 1.224 1.318", "H 3.920 -0.982 -0.953", "H 2.792 -0.737 -3.081", "H 2.880 -2.895 -1.997", "H -2.084 2.340 -2.785", "H 0.211 2.051 -3.485", "H -0.308 3.444 -1.575", "H -2.563 0.649 1.712", "H -1.441 2.436 2.636", "H 0.353 -2.461 2.630", "H 0.629 -3.459 1.495", "H -3.570 -0.526 1.496", "H -1.677 -0.632 0.455", "H -0.527 -1.742 0.781", "H -0.608 1.198 2.205"], "saddle 2": ["O -0.296 -0.154 2.181", "Si 0.386 0.022 0.660", "F 1.245 1.445 1.203", "O 1.842 -0.699 0.260", "Si 3.416 -0.229 0.245", "O -0.473 -1.432 0.127", "Si 0.176 -2.724 -0.662", "O -0.404 0.945 -0.510", "O 0.136 3.620 -0.784", "O -3.035 -1.333 0.294", "O -2.939 0.733 -0.940", "H -0.039 0.554 2.789", "H 4.198 -1.362 -0.309", "H 3.625 0.959 -0.619", "H 3.915 0.068 1.611", "H -0.969 -3.610 -1.000", "H 1.117 -3.503 0.180", "H 0.850 -2.345 -1.928", "H -1.936 0.889 -0.815", "H -0.143 1.896 -0.553", "H 0.172 3.869 -1.721", "H 1.008 3.863 -0.435", "H -2.019 -1.455 0.322", "H -3.331 -1.211 1.211", "H -3.397 1.471 -0.504", "H -3.105 -0.277 -0.301"], "intermediate 2": ["O -1.569 0.772 -0.334", "Si -0.052 0.978 0.336", "F -0.263 2.670 0.470", "O 0.162 0.792 1.969", "Si 0.222 1.751 3.309", "O 0.179 -0.856 0.230", "Si 0.510 -1.849 1.554", "O 1.280 1.151 -0.658", "O 0.042 -1.935 -1.963", "O 1.899 -0.262 -2.952", "O -2.394 -0.871 -2.386", "H -2.054 1.603 -0.447", "H -1.066 2.458 3.509", "H 1.319 2.742 3.199", "H 0.477 0.857 4.461", "H -0.606 -1.847 2.520", "H 0.632 -3.198 0.950", "H 1.789 -1.483 2.193", "H 0.119 -1.349 -0.760", "H 1.503 2.077 -0.839", "H -0.861 -1.659 -2.272", "H 0.693 -1.408 -2.498", "H 1.640 0.279 -3.713", "H 1.722 0.302 -2.162", "H -2.191 -0.287 -1.617", "H -3.133 -1.428 -2.098"], "saddle 3": ["O 1.017 1.488 -1.008", "Si 0.046 1.409 0.330", "F 0.275 2.949 0.885", "O -1.566 1.472 0.074", "Si -2.855 2.483 0.272", "O -0.350 -0.662 -0.534", "Si -1.898 -1.262 -0.682", "O 3.256 -0.176 -1.243", "O 1.748 -2.291 -0.562", "O 0.600 0.624 1.634", "O 0.794 -2.044 2.015", "H 1.370 2.374 -1.190", "H -2.687 3.693 -0.568", "H -2.980 2.881 1.695", "H -4.061 1.739 -0.151", "H -1.766 -2.689 -1.070", "H -2.635 -0.536 -1.739", "H -2.629 -1.175 0.601", "H 3.894 0.101 -0.567", "H 2.426 -1.616 -0.834", "H 1.793 -3.012 -1.208", "H 0.410 -1.306 -0.609", "H 1.243 -2.316 1.184", "H 0.616 -0.365 1.713", "H 1.433 -2.220 2.722", "H 2.505 0.455 -1.159"], "the products' complex": ["O 1.389 1.068 1.005", "Si 0.019 0.913 1.860", "F 0.183 1.698 3.255", "O -1.186 1.610 1.053", "Si -1.851 2.679 -0.011", "O -0.836 -1.929 0.011", "Si -2.125 -1.415 -0.903", "O 1.567 -1.842 -1.124", "O 3.105 -0.930 0.979", "O -0.322 -0.610 2.288", "O 1.338 0.766 -1.802", "H 2.082 0.342 1.078", "H -1.034 2.727 -1.246", "H -1.899 4.021 0.614", "H -3.220 2.215 -0.326", "H -2.537 -2.461 -1.872", "H -1.779 -0.179 -1.649", "H -3.225 -1.143 0.049", "H 1.816 -2.454 -1.833", "H 2.656 -1.429 0.256", "H 3.056 -1.505 1.758", "H 0.057 -1.989 -0.435", "H 1.305 1.029 -0.856", "H -0.526 -1.219 1.530", "H 0.455 0.974 -2.146", "H 1.513 -0.937 -1.532"], "saddle 4": ["O -1.227 -0.846 0.477", "Si -0.224 -0.069 -0.734", "F 0.839 0.622 -1.959", "O -1.491 0.012 -1.817", "Si -1.656 0.519 -3.373", "O 0.041 1.285 0.234", "Si 0.592 2.798 -0.157", "O -0.643 -2.574 2.220", "O 1.664 -1.967 1.881", "O 1.312 0.570 2.654", "O 0.837 -1.376 -0.622", "H -2.025 -0.345 0.693", "H -0.803 -0.267 -4.299", "H -3.077 0.304 -3.744", "H -1.343 1.961 -3.524", "H -0.139 3.353 -1.320", "H 0.331 3.650 1.029", "H 2.049 2.801 -0.428", "H -0.975 -1.907 1.497", "H 0.733 0.643 3.428", "H 1.654 -1.045 2.272", "H 0.520 -2.375 2.136", "H -0.842 -3.472 1.907", "H 1.575 -1.306 -1.246", "H 1.543 -1.798 0.907", "H 0.752 0.827 1.889"], "intermediate 3": ["O 0.726 1.308 -0.919", "Si 0.739 0.334 0.456", "F 2.429 0.705 0.691", "O 0.375 0.991 1.946", "Si 1.208 1.725 3.158", "O -0.970 -0.048 0.210", "Si -2.199 0.227 1.282", "O 0.136 -3.044 -1.503", "O -0.430 0.713 -3.307", "O 1.128 -1.302 0.333", "O -1.543 -1.172 -1.986", "H 1.586 1.720 -1.089", "H 1.869 2.968 2.688", "H 0.220 2.075 4.208", "H 2.228 0.820 3.743", "H -2.019 -0.506 2.557", "H -3.422 -0.295 0.617", "H -2.405 1.669 1.557", "H 0.813 -3.202 -2.179", "H 0.571 -2.474 -0.817", "H 0.045 1.002 -2.484", "H 0.265 0.450 -3.931", "H -1.138 -0.506 -2.654", "H 2.077 -1.466 0.439", "H -0.919 -1.984 -1.947", "H -1.370 -0.710 -1.071"], "saddle 5": ["O 0.976 0.261 1.287", "Si -0.703 0.271 1.267", "F -0.750 1.098 2.780", "O -0.629 -0.590 -0.328", "Si -1.167 0.017 -1.787", "O -1.495 1.513 0.495", "Si -2.044 3.017 0.870", "O 2.692 -2.283 -1.425", "O 0.456 -2.745 -0.251", "O -1.560 -1.022 1.878", "O 2.516 0.358 -0.959", "H 1.364 0.672 2.073", "H -2.635 0.204 -1.794", "H -0.480 1.272 -2.158", "H -0.816 -1.033 -2.776", "H -0.941 3.883 1.355", "H -2.603 3.596 -0.375", "H -3.110 2.959 1.899", "H 2.738 -1.299 -1.274", "H 3.454 -2.655 -0.955", "H -0.059 -3.410 -0.740", "H 1.358 -2.640 -0.727", "H -0.092 -1.710 -0.304", "H -1.775 -0.933 2.818", "H 3.332 0.831 -0.737", "H 1.974 0.368 -0.130"], "intermediate 4": ["O 0.982 0.256 1.352", "Si -0.687 0.307 1.359", "F -0.749 1.140 2.842", "O -0.611 -0.578 -0.297", "Si -1.159 0.052 -1.767", "O -1.454 1.512 0.523", "Si -2.070 3.013 0.812", "O 2.740 -2.288 -1.528", "O 0.450 -2.846 -0.272", "O -1.553 -0.993 1.918", "O 2.508 0.349 -0.927", "H 1.397 0.655 2.131", "H -2.623 0.242 -1.738", "H -0.451 1.301 -2.104", "H -0.812 -1.003 -2.747", "H -1.015 3.927 1.311", "H -2.593 3.518 -0.478", "H -3.174 2.946 1.800", "H 2.750 -1.317 -1.321", "H 3.527 -2.651 -1.092", "H -0.062 -3.496 -0.777", "H 1.319 -2.740 -0.755", "H -0.185 -1.540 -0.297", "H -1.785 -0.937 2.856", "H 3.328 0.817 -0.713", "H 1.981 0.352 -0.092"]}, "run_times": ["search by a learned potential (OrbMol-v2) plus a model of solvation (26 atoms): 662 s on 32 vCPUs (Intel Xeon).", "convergence of saddles, with the descents to their ends, by B3LYP-D4 in C-PCM water, in PySCF, 8 runs (26 atoms): 245 to 737 s each on 8 vCPUs (AMD EPYC, Intel Xeon).", "relaxation of the lowest candidates by B3LYP-D4 in C-PCM water, in PySCF, 9 runs (26 atoms): 41 to 419 s each on 8 vCPUs (AMD EPYC, Intel Xeon).", "vibrations by B3LYP-D4 in C-PCM water, in PySCF, 12 runs (14 to 26 atoms): 130 to 1,291 s each on 16 vCPUs (AMD EPYC, Intel Xeon).", "def2-TZVPD single points in PySCF, in four functionals in SMD water, and in ωB97M-V also in C-PCM and a vacuum, 18 runs (3 to 26 atoms): 18 to 1,139 s each on 4 vCPUs (AMD EPYC, Intel Xeon).", "search by a learned potential (OrbMol-v2) plus a model of solvation, 4 runs (11 to 14 atoms): 97 to 287 s each on 16 vCPUs (AMD EPYC).", "relaxation of the lowest candidates by B3LYP-D4 in C-PCM water, in PySCF, 5 runs (3 to 14 atoms): 17 to 327 s each on 4 vCPUs (AMD EPYC).", "vibrations by B3LYP-D4 in C-PCM water, in PySCF, 4 runs (3 to 12 atoms): 7 to 245 s each on 4 vCPUs (AMD EPYC, Intel Xeon).", "search by a learned potential (OrbMol-v2) plus a model of solvation, 2 runs (3 to 6 atoms): 10 to 18 s each on 4 vCPUs (AMD EPYC)."]}